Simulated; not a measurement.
{"formula": "Ce", "space_group": "Fm-3m", "property": "orbital make-up of the electronic states", "method": {"name": "r²SCAN, with Löwdin's projections of the states", "program": "our DFT code", "known_error": "In our tests on 61 crystals, our DFT code and VASP agreed within 0.05 eV on a centre and 1 point on a share nine times in ten, but another choice of orbitals often changes a share by 10 to 60% of itself, and typically moves a centre by 0.1 eV, or by 0.3 for an early metal's d and 0.7 for a metal's p."}, "notes": ["Our DFT code projects the states on free atoms' orbitals, made orthogonal by Löwdin's method, and our own script averages over energy, so counts and shares are approximate.", "A shell's centre is the mean energy of the middle 80% of its filled states, over all its element's atoms, and its marks are the means around their 10% and 90% points. Its count includes its share of the bonds, so a formally empty shell has one too.", "Energies are from the Fermi level, and states are counted down to −12 eV, or −17 for Ce 5d. A shell may have gaps between its marks, so its centre is a mean and needn't be a level. Weight in a distant band can pull a mark far out, and the centre too.", "Densities of states are of both spins, and are converged to about 5%, except beside narrow peaks and in dips. Those at the Fermi level are averaged over about 0.1 eV, so beside a steep edge they take in its tail.", "The rest of the states lies in shells that aren't named, such as most elements' outer s, or in no orbital, as between the atoms. Most metals' empty p shells aren't projected on, so their neighbours' counts and shares take in part of that weight.", "The d shell of Ce is wide enough to take in part of the neighbours' states, so its weight in the filled states and at the Fermi level can be too high.", "These states are calculated without spin–orbit coupling, which would split Ce 4f.", "The remaining notes are on the crystal's structure and ground state.", "r²SCAN leaves the 4f electron of trivalent Ce at the Fermi level, which can make an insulator a metal. A partly filled 4f shell has several states in r²SCAN, and a calculation can end in one that is up to 0.1 eV per atom above the lowest."], "caution": "The crystal's structure or ground state is in some doubt; see the notes after the results.", "values": {"filled_shells": {"Ce 5d": {"electrons_per_atom": 2.5, "centre_eV": -1.39, "lower_mark_eV": -2.3, "upper_mark_eV": -0.4}, "Ce 4f": {"electrons_per_atom": 1.1, "centre_eV": -0.69, "lower_mark_eV": -1.6, "upper_mark_eV": -0.1}}, "states_at_the_fermi_level_per_eV_per_atom": 1.59, "mean_states_per_eV_per_atom_in_ranges_from_the_fermi_level": {"−1.5 to 0 eV": 1.69, "−0.3 to 0 eV": 1.34, "0 to 0.3 eV": 2.47, "0 to 1.5 eV": 8.86}, "shares_at_the_fermi_level_percent": {"Ce 4f": 64, "Ce 5d": 25, "the rest": 11}, "states_at_the_fermi_level_per_eV_per_atom_of_its_element": {"Ce 5d": 0.4, "Ce 4f": 1.01}}, "structure": {"cell": {"a": 4.664}, "sites": [["Ce", "4a", 0, 0, 0]], "relaxed_in": "r²SCAN", "starting_structure": "a measured one from the Crystallography Open Database"}, "ground_state": {"method": "r²SCAN", "program": "our DFT code", "energy_above_hull_meV_per_atom": 0, "magnetic_order": "none"}, "notes_on_the_results": {"notes": ["Within 1.5 eV of the Fermi level the density of states, per eV and atom and averaged over about 0.1 eV, is highest (19.42) at +0.80 eV. It stays above half of that from +0.58 to +1.13 eV. Within 1.5 eV of the Fermi level it is lowest (1.09) at −0.95 eV.", "The remaining notes are on the crystal's structure and ground state.", "Its volume ends 26% smaller and its cell's a ends 10% shorter than in the measured structure from which it began, which is beyond the usual error."]}, "run_times": {"this_property": ["Our DFT code, r²SCAN single point with density of states (1 atom, 13×13×13 k-mesh, 24×24×24 k-mesh for the density of states): 4 s on 4 vCPUs (AMD EPYC)."]}}